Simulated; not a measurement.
{"formula": "CsAgHgCl4", "space_group": "P2_1/m", "property": "electric field gradients and quadrupole couplings", "method": {"name": "r²SCAN+rVV10", "program": "dft", "known_error": "These runs use's own PAW data, which differ from the ground state's."}, "notes": ["The gradients are for atoms at rest. Vzz is the tensor's principal value of largest size. A coupling is the size of eQVzz/h, for the isotope's tabulated quadrupole moment Q (Stone, IAEA, INDC(NDS)-0833, 2021). A site's number counts its element's sites in the structure's order.", "Spin–orbit coupling is left out, which can move the gradients at and beside Hg. In our tests it moved some heavy elements' by next to nothing, and Bi's in Bi₂Se₃ by over half.", "We haven't compared a gradient at Hg with measurement, so the known error doesn't cover it.", "The remaining notes are on the crystal's structure and ground state.", "r²SCAN+rVV10 puts Cu's and Ag's filled d levels too high, so such a compound's gap is typically 1 to 2 eV too narrow, and can close."], "caution": "Some of these results are doubtful; see the notes after them.", "structure": {"cell": {"a": 6.308, "b": 7.189, "c": 9.322, "beta": 104.72}, "sites": [["Cs", "2e", 0.2454, 0.25, 0.0603], ["Ag", "2e", 0.1067, 0.25, 0.4999], ["Hg", "2e", 0.7591, 0.25, 0.6615], ["Cl", "2e", 0.481, 0.25, 0.4288], ["Cl", "2e", 0.6812, 0.25, 0.9085], ["Cl", "4f", 0.0744, -0.001, 0.7126]], "relaxed_in": "r²SCAN+rVV10", "starting_structure": "a calculated one from the Alexandria database"}, "values": {"sites": {"Cs": {"Vzz_1e21_V_per_m2": -2.24, "asymmetry": 0.7, "isotope": "133Cs", "quadrupole_coupling_size_MHz": 0.186, "highest_NQR_line_MHz": 0.038}, "Ag": {"Vzz_1e21_V_per_m2": 4.7, "asymmetry": 0.23}, "Hg": {"Vzz_1e21_V_per_m2": 22.1, "asymmetry": 0.86, "Vzz_axis": "along b", "isotope": "201Hg", "quadrupole_coupling_size_MHz": 207, "highest_NQR_line_MHz": 115}, "Cl1": {"Vzz_1e21_V_per_m2": 16.6, "asymmetry": 0.46, "isotope": "35Cl", "quadrupole_coupling_size_MHz": 32.8, "highest_NQR_line_MHz": 17.0}, "Cl2": {"Vzz_1e21_V_per_m2": 15.0, "asymmetry": 0.11, "isotope": "35Cl", "quadrupole_coupling_size_MHz": 29.6, "highest_NQR_line_MHz": 14.8}, "Cl3": {"Vzz_1e21_V_per_m2": 7.27, "asymmetry": 0.27, "isotope": "35Cl", "quadrupole_coupling_size_MHz": 14.4, "highest_NQR_line_MHz": 7.27}}}, "ground_state": {"method": "r²SCAN+rVV10", "program": "dft", "energy_above_hull_meV_per_atom": 51, "magnetic_order": "none"}, "notes_on_the_results": {"notes": ["Where the asymmetry is near 1, Vzz's sign and axis say little."]}, "run_times": {"this_property": ["r²SCAN+rVV10 single point with electric field gradients (14 atoms, 90 k-points): 56 s on 4 vCPUs (Intel Xeon)."]}}